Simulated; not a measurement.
{"formula": "Rb2PbZnCl6", "space_group": "R-3", "property": "effective masses", "method": {"name": "r²SCAN+rVV10 without spin–orbit coupling or phonons, as the bare bands' conductivity masses, averaged over each edge's carriers at 300 K", "program": "The DFT code and BoltzTraP2 26.3.1", "known_error": "Without spin–orbit coupling, masses in compounds of Tl, Pb, Bi, Po or At can be far off, and in our tests on two lead chalcogenides were about four times the measured ones or more."}, "notes": ["A carrier's mass is the harmonic mean over directions.", "The distance to the next band is the least at one k-point, among the states within 0.1 eV of the edge.", "Spin–orbit coupling on its heavy atoms can change the masses markedly.", "Coordinates of k are in the reciprocal axes of the conventional cell.", "The remaining notes are on the crystal's structure and ground state.", "Without spin–orbit coupling, the gap in r²SCAN+rVV10 of a halide of Tl or Pb is typically about 10% too narrow.", "With spin–orbit coupling a gap in r²SCAN+rVV10 is usually too narrow, so it needn't be nearer the real one than the gap without."], "structure": {"cell": {"a": 7.461, "c": 17.59}, "sites": [["Rb", "6c", 0, 0, 0.2535], ["Pb", "3a", 0, 0, 0], ["Zn", "3b", 0, 0, 0.5], ["Cl", "18f", 0.0285, 0.4553, 0.2459]], "relaxed_in": "r²SCAN+rVV10", "starting_structure": "a calculated one from the Alexandria database"}, "values": {"electron_mass_mₑ": 0.42, "electron_masses_by_direction_mₑ": {"in the ab plane": 0.41, "along c": 0.43}, "electron_density_of_states_mass_mₑ": 0.85, "effective_density_of_conduction_states_at_300_K_per_cm3": 2e+19, "conduction_bottom_at": "zone-boundary point k = (0.5, 0, 0.5)", "distance_to_the_next_conduction_band_eV": 1.62, "hole_mass_mₑ": 0.83, "hole_masses_by_direction_mₑ": {"in the ab plane": 0.8, "along c": 0.88}, "hole_density_of_states_mass_mₑ": 2.2, "effective_density_of_valence_states_at_300_K_per_cm3": 8.3e+19, "valence_top_at": "zone-boundary point k = (0, 0.5, 1)", "distance_to_the_next_valence_band_eV": 0.88}, "ground_state": {"method": "r²SCAN+rVV10", "program": "dft", "energy_above_hull_meV_per_atom": 52, "magnetic_order": "none"}, "run_times": {"this_property": ["r²SCAN+rVV10 single point with band energies (10 atoms, 50 k-points, bands at 40 k-points): 23 s on 4 vCPUs (Intel Xeon).", "r²SCAN+rVV10 single point with band energies, 5 runs (10 atoms, 50 k-points): from 13 s (bands at 320 k-points) to 28 s (bands at 268 k-points) on 16 vCPUs (Intel Xeon), summing to 98 s.", "BoltzTraP2, band interpolation and Boltzmann transport (10 atoms, 2 bands, 789 irreducible k-points): 21 s on 4 vCPUs (AMD EPYC).", "Together these used 29 vCPU-minutes."]}}